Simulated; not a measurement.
{"formula": "MnPt", "space_group": "P4/mmm", "property": "relaxed structure and ground state", "method": {"name": "LDA", "program": "dft", "in_general": "The crystal is relaxed with density functional theory in a plane-wave PAW code, using LDA, the local density approximation, with spin. DFT starts from a learned potential's guess (PET-MAD or PET-OMat) where that lies near the starting structure, and from the starting structure too where the guess goes far. A few collinear magnetic orders are tried wherever a moment survives, and the relaxation keeps the starting symmetry unless such an order lowers it. All this is at 0 K, for perfectly ordered crystals, without zero-point energy, spin–orbit coupling, a Hubbard U or long-range dispersion forces.", "caveats": ["Its PAW files were made for PBE, and in tests two programs' LDA formation energies typically differed by 0.01 eV per atom, and by 0.02 in oxides."]}, "values": {"volume_Å3_per_atom": 13.48, "density_g_per_cm3": 15.41, "formation_energy_eV_per_atom": -0.244, "band_gap_eV": 0.0, "magnetic_order": "antiferromagnetic", "net_spin_moment_μB_per_formula_unit": 0.0, "largest_atomic_spin_moment_μB": 3.31}, "structure": {"cell": {"a": 2.713, "c": 3.662}, "sites": [["Mn", "1a", 0, 0, 0], ["Pt", "1d", 0.5, 0.5, 0.5]], "relaxed_in": "LDA", "starting_structure": "a measured one from the Crystallography Open Database", "before_relaxation": {"space_group": "P4/mmm", "cell": {"a": 2.83, "c": 3.66}, "sites": [["Mn", "1a", 0, 0, 0], ["Pt", "1d", 0.5, 0.5, 0.5]]}}, "measured": ["Measured at an unlisted temperature: a = 2.830 Å and c = 3.660 Å (Philosophical Magazine, Serie 8 10, 291, 1964; COD 1523307). The relaxed volume is 8.1% smaller."], "notes_on_the_results": {"notes": ["Relaxed MnPt: space group P4/mmm, 2 atoms in the primitive cell, 13.48 Å³ per atom, 15.41 g/cm³", "Neighbours: Mn has 8 Pt at 2.65 Å and 4 Mn at 2.71 Å [cuboctahedron]. Pt has 8 Mn at 2.65 Å and 4 Pt at 2.71 Å [cuboctahedron].", "Formation energy: −0.244 eV per atom, from α-Mn (space group I-43m) and fcc Pt (space group Fm-3m).", "Magnetism: antiferromagnetic, with no net moment. Spins are opposed in all of the Mn–Mn pairs at 2.71 Å and in none at 3.66 Å. The spins form alternating (110) layers, 1.9 Å apart. The moments within atomic spheres, whose radii are about 0.4 of each atom's shortest bond and so grow with it, are Mn ±3.31 μB.", "This is the lowest state found from ten collinear starts. On the structure relaxed from parallel spins, rougher runs with fewer k-points give the states these energies in meV per Mn, by the share of Mn–Mn pairs that are opposed: this order (all at 2.77 Å, none at 3.56 Å and none at 3.92 Å), −395; all at 2.77 Å, half at 3.56 Å and none at 3.92 Å, −358; all at 2.77 Å, all at 3.56 Å and none at 3.92 Å, −326; half at 2.77 Å, none at 3.56 Å and all at 3.92 Å, −263; parallel, 0. With each relaxed and with the full k-points, this state lies 419 meV per Mn below parallel spins. The list leaves out further states, from −221 up.", "Band gap (LDA): none, so it is a metal. Its electrons could fill whole bands, but these overlap the next by at least 1.73 eV. The density of states at the Fermi level, averaged over about 0.1 eV, is 0.17 per eV per atom."]}, "run_times": {"this_calculation": ["LDA single point, 13 runs (spin-polarised): from 4 s (2 atoms, 288 k-points) to 10 s (8 atoms, 512 k-points, light settings) on 4 vCPUs (AMD EPYC), summing to 80 s.", "LDA relaxation, 4 runs (spin-polarised): from 9 s (4 atoms, 686 k-points, 6 steps) to 19 s (2 atoms, 7,514 k-points, 6 steps) on 4 vCPUs (AMD EPYC), summing to 53 s.", "LDA relaxation (4 atoms, 3,744 k-points, spin-polarised, 5 steps): 9 s on 16 vCPUs (AMD EPYC).", "LDA single point (2 atoms, 1,936 k-points, spin-polarised, light settings): 4 s on 4 vCPUs (AMD EPYC).", "LDA single point with band energies (4 atoms, 3,744 k-points, bands at 354 k-points, spin-polarised): 18 s on 4 vCPUs (AMD EPYC).", "Together these used 13 vCPU-minutes."]}}